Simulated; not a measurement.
{"reaction": "Te(OtBu)2 → Te(OtBu) + OtBu", "what": "Loss of OtBu from bis(tert-butoxo)tellurium as a radical, in the gas", "ligands": {"OtBu": "tert-butoxo"}, "about": "Each species is calculated as one uncharged molecule in vacuum, in its lowest form found, whatever its form in a real solid, liquid or vapour. Molecules are chosen to fill series, and some have never been made.", "series": ["Loss of OtBu from M(OtBu)2 as a radical, in the gas", "Loss of X from TeX2 as a radical, in the gas", "Loss of OtBu from Te(OtBu)Z as a radical, in the gas"], "method": {"program": "The DFT code, in Gaussian basis sets, with all electrons and scalar relativity (X2C).", "structures": "Shapes, conformers and spins were searched with the learned potential OrbMol-v2. The lowest few of each spin were then relaxed in PBE0-D3(BJ), which also gave the harmonic vibrations. That used x2c-TZVPPall on C and H, and the energies' basis on other atoms.", "energies": "Single points on those structures, each with a search for lower electronic states, in x2c-TZVPPall (quadruple zeta from K on) with added diffuse functions, and with no counterpoise correction. Open shells are unrestricted, and so is a singlet where that lowers it. Each species has the spin that is lowest in ωB97M-V, which is the main method. ωB97M(2) is a double hybrid.", "CCSD(T)": "On restricted Hartree–Fock orbitals, in x2c-TZVPPall, plus MP2's change on going to x2c-QZVPPall with added diffuse functions. Hf to Hg instead have cc-pwCVTZ-PP and cc-pwCVQZ-PP, with core potentials. The valence is correlated, with any shells just under it, and the rest is frozen. It isn't extrapolated to a complete basis.", "thermal_terms": "An ideal gas at 1 bar, of rigid rotors with PBE0-D3(BJ)'s unscaled harmonic vibrations. The entropy of modes under about 100 cm⁻¹ is damped by Grimme's formula. Only one conformer counts, so entropies and free energies of floppy molecules are rough. All the methods share these terms, and the spin–orbit shift.", "charges_and_bond_orders": "Intrinsic charges and spin populations come from the DFT code's own form of intrinsic atomic orbitals, and bond orders are Wiberg–Mayer indices in similar orbitals.", "spin_orbit_coupling": "Its shift is that of self-consistent two-component PBE0, in a triple-zeta basis with spin–orbit core potentials on heavy atoms. A light degenerate radical has its first-order lowering instead, and a free F, Cl or Br atom has its hydride's shift plus that lowering (an atom's from the DFT code's built-in PBE atom)."}, "check_against_measurements": "This reaction counts as unchecked, as the check had too few cases like it. On 36 measured main-group bond enthalpies (nearly all to H, halogens or alkyls, and none of them to Ga or In), ωB97M-V is off by a mean of 10 kJ/mol (3.1%), and passes the marks that were set beforehand.", "check_of_the_search": "Of 139 random reactions that were searched again, with 2.5 times the effort and other random starts, 0 of 263 species and 2 of 32 saddles came out over 4 kJ/mol lower. The largest fall in a barrier was 41 kJ/mol (13%). The reaction enthalpies moved by a mean of 0.1 kJ/mol (0.04%). That leaves out 1 whose repeat hadn't ended.", "products_less_reactants": {"enthalpy_at_298_K_kJ_per_mol": {"ωB97M-V": 239.1, "PBE0-D3(BJ)": 229.8, "r²SCAN-D4": 225.5, "ωB97M(2)": 251.1, "CCSD(T)": 250.6}, "agreement": "The 5 values agree on its sign. They span 26 kJ/mol, or 11% of ωB97M-V's.", "its_parts_kJ_per_mol": {"ωB97M-V electronic energy": 260.5, "spin–orbit shift": -12.9, "PBE0-D3(BJ) zero-point energy": -9.4, "heating to 298 K": 1.0}, "PBE0-D3(BJ)_entropy_at_298_K_J_per_mol_K": 197, "ωB97M-V_Gibbs_energy_at_1_bar_kJ_per_mol": {"298 K": 180, "500 K": 138, "700 K": 96}, "D3(BJ)_dispersion's_part_of_PBE0's_value_kJ_per_mol": 18.3}, "the_broken_bond_in_PBE0-D3(BJ)": {"ligand": "OtBu", "distances_Å": {"Te–O": 1.945}, "bond_order": 0.82, "relaxed_force_constant_N_per_m": 317, "ligand's_intrinsic_charge_e": -0.41, "ligand's_Bader_charge_e": -0.56, "electronic_energy_to_part_the_unrelaxed_fragments_kJ_per_mol": 258, "their_relaxation_afterwards_kJ_per_mol": {"the rest": 0, "the ligand": -7}}, "ceilings_on_the_rate": {"method": "A rough ceiling, as no path was searched: the equilibrium constant, times the rate at which the two products would rejoin if every collision of hard spheres 5 Å across did so, and at most kT/h. A barrier to rejoining, a change of spin or the need to line up makes the real rate lower, perhaps by powers of ten. It's the forward rate alone, in the high-pressure limit, so a small molecule at a reactor's pressure can be far slower, and a surface far faster. The rates aren't checked against measurements, and an error of 10 kJ/mol changes one 8-fold at 300 °C. The methods share their entropies, whose error can be tenfold too, and isn't in the spread.", "200 °C": {"log10_of_the_rate_per_s": {"ωB97M-V": -6.1, "PBE0-D3(BJ)": -5.1, "r²SCAN-D4": -4.6, "ωB97M(2)": -7.5, "CCSD(T)": -7.4}, "spread_across_methods_in_powers_of_ten": 2.8, "in_ωB97M-V": {"set_by": "the products' parting", "ΔH_kJ_per_mol": 237, "log10_of_the_prefactor_of_exp(−ΔH/RT)_per_s": 20.1}}, "300 °C": {"log10_of_the_rate_per_s": {"ωB97M-V": -1.5, "PBE0-D3(BJ)": -0.7, "r²SCAN-D4": -0.3, "ωB97M(2)": -2.6, "CCSD(T)": -2.6}, "spread_across_methods_in_powers_of_ten": 2.3, "in_ωB97M-V": {"set_by": "the products' parting", "ΔH_kJ_per_mol": 236, "log10_of_the_prefactor_of_exp(−ΔH/RT)_per_s": 20.0}}, "400 °C": {"log10_of_the_rate_per_s": {"ωB97M-V": 1.7, "PBE0-D3(BJ)": 2.5, "r²SCAN-D4": 2.8, "ωB97M(2)": 0.8, "CCSD(T)": 0.9}, "spread_across_methods_in_powers_of_ten": 2.0, "in_ωB97M-V": {"set_by": "the products' parting", "ΔH_kJ_per_mol": 235, "log10_of_the_prefactor_of_exp(−ΔH/RT)_per_s": 20.0}}}, "species": [{"species": "Te(OtBu)2", "name": "bis(tert-butoxo)tellurium", "formula": "C8H18O2Te", "spin": "singlet", "starts_relaxed": {"by the learned potential": 32, "by DFT, until clearly higher": 1}, "in_PBE0-D3(BJ)": {"bonds_to_the_centre": [{"ligand": "OtBu", "count": 2, "distances_Å": {"Te–O": 1.945}, "bond_order": 0.82, "relaxed_force_constant_N_per_m": 317, "ligand's_intrinsic_charge_e": -0.41}], "angles_degrees": {"O–Te–O": [99]}, "centre's_charge_e": {"intrinsic": 0.82, "Bader": 1.11}, "dipole_moment_D": 0.25, "highest_filled_level_eV": -5.79, "orbital_gap_eV": 4.68, "zero_point_energy_kJ_per_mol": 659.0, "entropy_at_298_K_J_per_mol_K": 501, "strongest_harmonic_infrared_bands_[cm⁻¹,km/mol]": [[911, 141], [1201, 186], [1389, 101], [3124, 72], [3140, 138]], "atoms_Å": "Te 0.000 0.000 0.000; C 0.269 1.263 3.109; C 1.112 0.048 2.759; C 2.498 0.464 2.297; C 1.202 -0.902 3.941; O 0.468 -0.741 1.736; H 0.734 1.823 3.923; H -0.731 0.958 3.420; H 0.170 1.930 2.250; H 3.089 -0.415 2.033; H 2.432 1.119 1.426; H 3.020 1.007 3.087; H 1.686 -0.412 4.788; H 1.778 -1.788 3.672; H 0.204 -1.219 4.246; C -3.987 0.998 0.948; C -2.940 0.015 0.450; C -3.259 -0.436 -0.965; C -2.832 -1.174 1.388; O -1.719 0.785 0.460; H -4.970 0.526 0.978; H -4.035 1.866 0.290; H -3.734 1.341 1.952; H -4.213 -0.965 -0.996; H -2.487 -1.115 -1.335; H -3.319 0.426 -1.633; H -3.778 -1.718 1.420; H -2.054 -1.865 1.054; H -2.583 -0.845 2.397"}}, {"species": "Te(OtBu)", "name": "(tert-butoxo)tellurium", "formula": "C4H9OTe", "spin": "doublet", "⟨S²⟩_in_ωB97M-V": 0.754, "starts_relaxed": {"by the learned potential": 24, "by DFT, until clearly higher": 1}, "in_PBE0-D3(BJ)": {"bonds_to_the_centre": [{"ligand": "OtBu", "count": 1, "distances_Å": {"Te–O": 1.942}, "bond_order": 0.99, "relaxed_force_constant_N_per_m": 342, "ligand's_intrinsic_charge_e": -0.34}], "centre's_charge_e": {"intrinsic": 0.34, "Bader": 0.5}, "centre's_intrinsic_spin_population": 0.86, "dipole_moment_D": 1.62, "highest_filled_level_eV": -5.9, "orbital_gap_eV": 2.43, "zero_point_energy_kJ_per_mol": 328.5, "entropy_at_298_K_J_per_mol_K": 375, "strongest_harmonic_infrared_bands_[cm⁻¹,km/mol]": [[912, 64], [1200, 100], [1388, 52], [3126, 32], [3140, 44]], "atoms_Å": "Te 0.000 0.000 0.000; C -2.425 -2.373 -0.182; C -2.815 -0.959 0.212; C -3.247 -0.151 -0.998; C -3.904 -0.972 1.272; O -1.708 -0.307 0.874; H -1.617 -2.358 -0.917; H -2.093 -2.933 0.693; H -3.277 -2.892 -0.624; H -3.499 0.869 -0.704; H -4.124 -0.604 -1.465; H -2.448 -0.115 -1.742; H -3.570 -1.524 2.151; H -4.150 0.046 1.575; H -4.805 -1.449 0.882"}}, {"species": "OtBu", "name": "tert-butoxyl radical", "formula": "C4H9O", "smiles": "CC(C)(C)[O]", "spin": "doublet", "⟨S²⟩_in_ωB97M-V": 0.754}], "run_times": ["search over shapes, conformers and spins, with the learned potential OrbMol-v2, 3 runs (14 to 29 atoms): 17 to 187 s each on 4 vCPUs (AMD EPYC, Intel Xeon).", "PBE0-D3(BJ) relaxations and vibrations, in the DFT code (29 atoms): 293 s on 16 vCPUs (AMD EPYC).", "single points in four functionals, with PBE0's charges and bond orders, in the DFT code (29 atoms): 261 s on 16 vCPUs (AMD EPYC).", "PBE0-D3(BJ) relaxations and vibrations, in the DFT code (15 atoms): 203 s on 8 vCPUs (AMD EPYC).", "single points in four functionals, with PBE0's charges and bond orders, in the DFT code (15 atoms): 146 s on 8 vCPUs (AMD EPYC).", "PBE0-D3(BJ) relaxations and vibrations, in the DFT code (14 atoms): 50 s on 4 vCPUs (AMD EPYC).", "single points in four functionals, with PBE0's charges and bond orders, in the DFT code (14 atoms): 85 s on 4 vCPUs (AMD EPYC).", "PBE0 single points without and with spin–orbit coupling, in the DFT code (29 atoms): 49 s on 8 vCPUs (Intel Xeon).", "CCSD(T) in a triple-zeta basis, and MP2 in a quadruple-zeta one, in the DFT code (29 atoms): 45 s on one H200.", "PBE0 single points without and with spin–orbit coupling, in the DFT code, 2 runs (14 to 15 atoms): 50 to 95 s each on 4 vCPUs (AMD EPYC).", "CCSD(T) in a triple-zeta basis, and MP2 in a quadruple-zeta one, in the DFT code, 2 runs (14 to 15 atoms): 158 to 949 s each on 16 vCPUs (AMD EPYC).", "PBE0-D3(BJ) single points of the two unrelaxed fragments, in the DFT code (15 atoms): 18 s on 8 vCPUs (AMD EPYC)."]}